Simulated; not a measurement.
{"formula": "Sr5MgIn4", "space_group": "P4/mmm", "property": "relaxed structure and formation energy", "method": {"name": "r²SCAN", "program": "dft", "known_error": "On alloys and other crystals with few anions or none in our tests, it missed measured formation enthalpies by 0.05 eV per atom and volumes by 1.5% on average. Its competing phases and elements may have used any of our builds. Put on one zero, their energies agreed within 0.13 meV per atom in nine of ten, but about one magnetic run in fifty ended in another state."}, "notes": ["A learned potential took the relaxation's first steps, and DFT finished it. No distortion of lower symmetry was looked for, except any that an order of spins or orbitals brings, so the crystal may be unstable against one.", "The hull is built from a list of measured and predicted phases of these elements, in the same method. Most of those were relaxed by a learned potential and then loosely by DFT, which in a few left the potential's cell as it was.", "The states at the Fermi level are averaged over about 0.1 eV.", "A label such as Sr1 counts that element's sites, in the structure's order.", "The formation energy is relative to fcc Sr (ferromagnetic in r²SCAN, unlike the real metal; the moments lower that metal by about 8 meV per Sr atom), hcp Mg and tetragonal In.", "Our list of phases has no other structure of this formula, so none was compared."], "structure": {"cell": {"a": 4.081, "c": 20.441}, "sites": [["Sr", "1a", 0, 0, 0], ["Sr", "2g", 0, 0, 0.1967], ["Sr", "2g", 0, 0, 0.3923], ["Mg", "1d", 0.5, 0.5, 0.5], ["In", "2h", 0.5, 0.5, 0.0978], ["In", "2h", 0.5, 0.5, 0.2966]], "relaxed_in": "r²SCAN", "before_relaxation": {"source": "a calculated one from the Alexandria database", "space_group": "P4/mmm", "cell": {"a": 4.117, "c": 20.243}, "sites": [["Sr", "1a", 0, 0, 0], ["Sr", "2g", 0, 0, 0.1977], ["Sr", "2g", 0, 0, 0.3938], ["Mg", "1d", 0.5, 0.5, 0.5], ["In", "2h", 0.5, 0.5, 0.0995], ["In", "2h", 0.5, 0.5, 0.296]]}}, "values": {"formation_energy_eV_per_atom": -0.445, "energy_above_hull_meV_per_atom": 38, "cohesive_energy_eV_per_atom": 2.47, "band_gap_eV": 0.0, "states_at_fermi_level_per_eV_per_atom": 0.57, "unenhanced_sommerfeld_coefficient_mJ_per_K2_per_mol_of_atoms": 1.34, "density_g_per_cm3": 4.5, "volume_Å3_per_atom": 34.04, "magnetic_order": "none", "dimensions_of_bonding": 3, "is_polar": false, "nearest_neighbours_Å": {"Sr–In": 3.49, "Sr–Mg": 3.63}, "neighbours": {"Sr1": "8 In at 3.51 Å and 6 Sr (2 at 4.02 and 4 at 4.08 Å)", "Sr2": "8 In (4 at 3.52 and 4 at 3.53 Å) and 6 Sr (1 at 4.00, 1 at 4.02 and 4 at 4.08 Å)", "Sr3": "4 In at 3.49 Å, 4 Mg at 3.63 Å and 5 Sr (1 at 4.00 and 4 at 4.08 Å)", "Mg": "8 Sr at 3.63 Å", "In1": "8 Sr (4 at 3.51 and 4 at 3.52 Å)", "In2": "8 Sr (4 at 3.49 and 4 at 3.53 Å)"}, "shortest_distances_of_other_pairs_Å": {"In–In": 4.0}, "lowest_mixture_of_other_formulas": [{"formula": "Sr3In2", "space_group": "C2/c", "share_of_atoms": 0.5, "formation_energy_eV_per_atom": -0.484, "structure_is_by_analogy": true}, {"formula": "SrMgIn", "space_group": "P4/nmm", "share_of_atoms": 0.3, "formation_energy_eV_per_atom": -0.428, "structure_is_by_analogy": true}, {"formula": "SrIn", "space_group": "Fdd2", "share_of_atoms": 0.2, "formation_energy_eV_per_atom": -0.564, "structure_is_from": "the Materials Project"}], "energy_above_that_mixture_meV_per_atom": 38}, "notes_on_the_results": {"notes": ["The relaxed crystal is itself among the listed phases, one from Alexandria.", "No moments survive from a start with parallel spins."]}, "run_times": {"relaxation_and_ground_state": ["The learned potential PET-MAD, first guess at the structure, which DFT may not use (10 atoms): 12 s on 4 vCPUs (AMD EPYC).", "r²SCAN single point, 4 runs (10 atoms): from 10 s (98 k-points, light settings) to 22 s (288 k-points) on 4 vCPUs (AMD EPYC), summing to 68 s.", "r²SCAN relaxation (10 atoms, 128 k-points, 4 steps): 9 s on 16 vCPUs (AMD EPYC).", "r²SCAN single point with band energies (10 atoms, 128 k-points, bands at 96 k-points): 12 s on 16 vCPUs (AMD EPYC).", "Together these used 11 vCPU-minutes."]}}